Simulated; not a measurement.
{"formula": "LaHBr2", "space_group": "P6_3/mmc", "property": "lattice thermal conductivity", "of": {"temperature_K": 600}, "method": {"name": "the phonons' Boltzmann equation with three-phonon, four-phonon and isotope scattering, and wave-like tunnelling between branches, on forces from r²SCAN+rVV10", "program": "The DFT code, phono3py 4.13 and FourPhonon 1.3, with our own scripts for the force constants", "known_error": "In our test of r²SCAN+rVV10 near 300 K on 14 crystals of layers or chains, and none of molecules, it was typically a factor of 1.4 from the measured value, and mostly too high. None of those was a metal or a magnet, or held hydrogen."}, "notes": ["The crystal is taken as perfectly ordered, and any mixing of its elements on one kind of site, as in a solid solution, would usually lower the conductivity, and greatly if their masses differ widely.", "The conductivity is a mean over directions, for the perfect lattice as it is at 0 K, whether or not that survives to this temperature.", "The force constants were fitted to the forces in 78 randomly displaced supercells, with Born charges found by perturbation theory with r²SCAN.", "Across weak bonds the value is the least sure: in three layered crystals, other random supercells moved it by 11 to 24%, and the ratio of the best direction to the worst by up to 37%.", "The strongest bonds set the cubic forces' share, which says little of a loosely held atom.", "The carriers' medians are weighted by the heat that each mode carries, and that of the free path needn't be the product of the other two. These medians follow whichever modes still carry the heat, so more scattering can raise them.", "The carriers' speed along a direction is only its part that way, and the figures that name no direction are of the mean.", "Branches are counted from the lowest at each wavevector.", "The phonons' mesh has 1,445 wavevectors, and a listed mode's share of the heat is that of all its equivalent wavevectors together. The modes nearest Γ also stand for the longer waves that the mesh misses, so their shares, and those of the lowest frequencies, depend on the mesh. The four-phonon rates are sampled at random, so the lifetime and share of a mode that is scattered mostly that way can be far off.", "Tunnelling between branches is in the conductivity, and is left out of the shares of the heat and of the medians.", "Hydrogen's zero-point motion is large, and its effect on the force constants is left out. In our test, r²SCAN gave LiH 1.5 times its measured conductivity, and NaH 3 times a pressed pellet's.", "Wavevectors q are in the reciprocal axes of the conventional cell.", "The remaining notes are on the crystal's structure and ground state.", "The gap of a halide in r²SCAN+rVV10 is typically 25 to 35% too narrow, by our tests."], "values": {"conductivity_W_per_m_K": 2.8, "conductivity_by_axis_W_per_m_K": {"a": 3.9, "b": 3.9, "c": 0.56}, "isotopically_pure_conductivity_W_per_m_K": 2.8, "conductivity_in_100_nm_grains_W_per_m_K": 2.1, "conductivity_by_axis_within_one_100_nm_grain_W_per_m_K": {"a": 3.0, "b": 3.0, "c": 0.4}, "frequency_below_which_heat_is_carried_in_100_nm_grains_cm-1": {"50%": 53, "90%": 122}, "percent_of_heat_by_the_lowest_three_branches_in_100_nm_grains": 40, "lattice_thermal_diffusivity_mm2_per_s": 1.9, "isochoric_heat_capacity_MJ_per_m3_K": 1.49, "heat_carriers": {"median_free_path_nm": 18, "median_speed_km_per_s": 2.2, "median_lifetime_ps": 7.6, "percent_of_heat_capacity_that_carries_half_the_heat": 2.6}, "heat_carriers_along_the_best_direction": {"median_speed_km_per_s": 1.9, "median_lifetime_ps": 7.1, "percent_of_heat_capacity_that_carries_half_the_heat": 1.5}, "heat_carriers_along_the_worst_direction": {"median_speed_km_per_s": 1.2, "median_lifetime_ps": 19, "percent_of_heat_capacity_that_carries_half_the_heat": 0.26}, "frequency_below_which_heat_is_carried_cm-1": {"50%": 45, "90%": 106}, "percent_of_heat_by_frequency_cm-1": {"0 to 20": 11, "20 to 40": 32, "40 to 60": 24, "60 to 80": 15, "80 to 100": 6, "100 to 120": 4, "120 to 140": 2, "140 to 160": 3, "over 160": 3}, "percent_of_heat_by_branch": {"1": 12, "2": 14, "3": 18, "4": 16, "5": 17, "6": 11, "7 to 24": 12}, "modes_that_carry_the_most_heat": [{"branch": 4, "at": "q = (1/17, 0, 1/5)", "equivalent_wavevectors": 12, "frequency_cm-1": 24, "speed_km_per_s": 3.9, "lifetime_ps": 32, "percent_of_heat": 4.9}, {"branch": 3, "at": "q = (1/17, 0, 0)", "equivalent_wavevectors": 6, "frequency_cm-1": 23, "speed_km_per_s": 4.1, "lifetime_ps": 49, "percent_of_heat": 4.8}, {"branch": 2, "at": "q = (1/17, 0, 0)", "equivalent_wavevectors": 6, "frequency_cm-1": 14, "speed_km_per_s": 2.5, "lifetime_ps": 76, "percent_of_heat": 2.9}, {"branch": 2, "at": "q = (1/17, 0, 1/5)", "equivalent_wavevectors": 12, "frequency_cm-1": 15, "speed_km_per_s": 2.4, "lifetime_ps": 45, "percent_of_heat": 2.6}, {"branch": 5, "at": "q = (1/17, 0, 2/5)", "equivalent_wavevectors": 12, "frequency_cm-1": 27, "speed_km_per_s": 3.2, "lifetime_ps": 19, "percent_of_heat": 1.6}, {"branch": 5, "at": "q = (1/17, 1/17, 1/5)", "equivalent_wavevectors": 12, "frequency_cm-1": 40, "speed_km_per_s": 3.8, "lifetime_ps": 12, "percent_of_heat": 1.4}, {"branch": 1, "at": "q = (1/17, 0, 1/5)", "equivalent_wavevectors": 12, "frequency_cm-1": 12, "speed_km_per_s": 1.8, "lifetime_ps": 42, "percent_of_heat": 1.3}, {"branch": 5, "at": "q = (1/17, 0, 1/5)", "equivalent_wavevectors": 12, "frequency_cm-1": 29, "speed_km_per_s": 2.9, "lifetime_ps": 17, "percent_of_heat": 1.1}], "heat_capacity_weighted_anharmonic_linewidth_percent_of_frequency": 3.7, "cubic_forces_at_classical_thermal_displacements_percent_of_harmonic": 29, "four_phonon_percent_of_heat_carrying_phonons_scattering": 18, "tunnelling_percent_of_conductivity": 2}, "structure": {"cell": {"a": 4.096, "c": 13.96}, "sites": [["La", "2b", 0, 0, 0.25], ["H", "2c", "1/3", "2/3", 0.25], ["Br", "4f", "1/3", "2/3", 0.6103]], "relaxed_in": "r²SCAN+rVV10", "starting_structure": "a calculated one from the Materials Project"}, "ground_state": {"method": "r²SCAN+rVV10", "program": "dft", "energy_above_hull_meV_per_atom": 0, "magnetic_order": "none"}, "notes_on_the_results": {"notes": ["The conductivity would be 27% higher without four-phonon scattering, and 4% lower in the relaxation-time approximation.", "Our own correction for the longest sound waves, which phono3py's mesh samples poorly, gives 8% of the conductivity.", "The grains' walls are taken to scatter every phonon. The conductivity in grains includes 0.07 W/(m K) of tunnelling, which was calculated again with the walls' scattering added to the modes' widths. The values by axis within one grain include tunnelling.", "By the fitted force constants, the lowest optical mode at Γ is 19 cm⁻¹, moving the atoms mostly perpendicular to c, with 51% of its kinetic energy on Br and 48% on La; and the lowest mode of the waves that double the cell, at A, is 13 cm⁻¹, moving the atoms mostly perpendicular to c, with 52% of its kinetic energy on Br and 47% on La. Under 40 cm⁻¹ the fit can be off by tens of cm⁻¹, and can hide a weak instability. A mode can be low because its atoms are heavy, so these shares needn't show which atom is held most loosely.", "A separate calculation of its harmonic spectrum, by frozen waves, found no imaginary mode at its own wavevectors."]}, "run_times": {"this_property": ["Drawing of randomly displaced supercells: 1 s on 4 vCPUs (AMD EPYC).", "r²SCAN+rVV10 single point, 78 runs: from 9 s (24 atoms, 4 k-points) to 19 s (40 atoms, 4 k-points) on 4 vCPUs (AMD EPYC), summing to 18 min.", "r²SCAN+rVV10 single point, 4 runs: from 8 s (24 atoms, 18 k-points) to 12 s (40 atoms, 10 k-points) on 16 vCPUs (AMD EPYC), summing to 39 s.", "r²SCAN DFPT permittivity and Born charges with their ground state (8 atoms, 72 k-points, further k-points of its own for the field's response): 17 s on 4 vCPUs (Intel Xeon Platinum 8488C).", "phono3py and FourPhonon, phonon Boltzmann transport with three-phonon scattering and randomly sampled four-phonon processes, after a fit of force constants to given forces (8 atoms, 1,445 three-phonon q-points): 2.7 min on 16 vCPUs (AMD EPYC).", "Together these used 2.1 vCPU-hours."]}}